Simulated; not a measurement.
{"formula": "PmOCl", "space_group": "P4/nmm", "property": "Bader charges", "method": {"name": "r²SCAN, with Bader's analysis of the density", "program": "our DFT code", "known_error": "In our tests on ten compounds of lanthanides with 4f in the core, our DFT code's charge on the lanthanide was 0.03 to 0.08 e higher than VASP's, and no other element's differed by more."}, "notes": ["A Bader charge is not an oxidation state: in a salt it's usually smaller, and in an alloy it also counts how the atoms share the space.", "Our own script averages the atoms' charges, and gives any maximum of the density on a bond between two like atoms of a non-metal or metalloid to those atoms.", "The remaining notes are on the crystal's structure and ground state.", "Pm is calculated as trivalent, with its 4f electrons held in the core, so their moment and levels are left out. Its PAW file is pslibrary's, regenerated with an added f projector that was set by agreement with VASP.", "The gap in r²SCAN is usually too narrow, but the 4f levels that are left out, above all Pr's and Tb's, can really lie inside a wide gap, and make the real one narrower still."], "caution": "The crystal's structure or ground state is in some doubt; see the notes after the results.", "values": {"mean_charges_e": {"Pm": 2.18, "O": -1.38, "Cl": -0.8}, "mean_basin_volumes_Å3": {"Pm": 16.5, "O": 12.5, "Cl": 25.6}}, "structure": {"origin_choice": 2, "cell": {"a": 4.016, "c": 6.773}, "sites": [["Pm", "2c", 0.25, 0.25, 0.1729], ["O", "2a", 0.75, 0.25, 0], ["Cl", "2c", 0.25, 0.25, 0.6284]], "relaxed_in": "r²SCAN", "starting_structure": "a calculated one from the Open Quantum Materials Database"}, "ground_state": {"method": "r²SCAN", "program": "our DFT code", "energy_above_hull_meV_per_atom": 0, "magnetic_order_without_4f_moments": "none"}, "notes_on_the_results": {"notes": ["The remaining notes are on the crystal's structure and ground state.", "Learned potentials relaxed some other structures of this formula and put them higher, and DFT didn't calculate them, so one may still be lower."]}, "run_times": {"this_property": ["Our DFT code, r²SCAN single point with Bader charges (6 atoms, 384 k-points): 9 s on 4 vCPUs (Intel Xeon)."]}}